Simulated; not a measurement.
{"film": "amorphous In–Ga–Zn oxide (In:Ga:Zn = 2:1:1)", "defect": "one added H", "series": "Added H atoms in amorphous In–Ga–Zn oxide (In:Ga:Zn = 2:1:1), from site to site", "method": "Plane-wave PAW DFT in our DFT code, at the one k-point (¼, ¼, ¼) and at the film's own fixed lattice. r²SCAN found the structures, with the middle of a smooth cutoff at 330 eV in the searches and then at 540 eV. HSE06, DD-PBE0 and HISS are single points at those structures, at 510 eV. DD-PBE0 has 1/ε∞ = 0.267 of exact exchange, by the film's calculated ε∞, and HISS is a double range-separated hybrid. An even number of electrons was relaxed without spin, and then tested for a lower magnetic state in r²SCAN, but in the hybrids only at saddles with a narrow gap. \"HSE06, relaxed\" is no single point, but has each structure converged again in HSE06. At each charge DFT relaxed starting structures about the site, and for a full shell that stayed there a learned potential proposed more. The lowest form at the site was taken, which needn't be the lowest in the cell. Where hops were searched, it then settled, step by step, into any lower minimum that it reaches with its electrons kept, either over less than 0.2 eV or, if that minimum is no hop away, by a way no higher than its lowest hop. Values are for the settled form unless they say otherwise. H was searched throughout one sphere, of radius 3.5 Å about an O, so its forms lie at different places. At +1 it's a hydroxyl. At −1 it was searched as H⁻ on metal, and separately as a hydroxyl beside two electrons that metals trap within 4.2 Å of the H, and a level takes the lower of those in each method unless it says otherwise. That second search mostly began by drawing two metals together as the O between them made way. It had no learned potential, hops or settling, so how fast its form arises is unknown, and charge 0 wasn't started from it. A formation energy has the Fermi level at the conduction edge, counts O from ½O₂ and H from ½H₂ at rest, and has Kumagai and Oba's correction for a charge's images. A level (q/q′) is the Fermi level at which those charges tie. Levels are counted from the same method's conduction edge in the perfect cell, with its atoms at rest, so a negative one is in the gap and a positive one in the band. That edge is at Γ, from a 2×2×2 mesh. Electrons that spread over more than a quarter of the atoms are the band's, and give no value. Atoms' shares and charges, lengths and harmonic wavenumbers are r²SCAN's. A free energy adds the ideal gas and three modes for each atom that comes or goes, and no other change in the film's vibrations or edges. To see whether the glass itself had relaxed, each full shell's form was undone, with any missing O put back in the best of up to 25 holes. A form one hop away wasn't, and may include such a gain. It's the end of one of the lowest few hops, and others may end lower. In, Ga and Zn count as bonded to O within 2.65, 2.35 and 2.5 Å, and to H within 2.45, 2.2 and 2.25. A bond to O is broken or made if it passes that by 0.15 Å on both sides. Coordinates are in Å from the O, the vacant site, the H or the middle of two H.", "film's_making": "The film is modelled by 8 cubic, periodic and stoichiometric cells of 171 atoms, with no surface and no hydrogen of their own. A learned potential cooled each from a melt, at 10 K/ps from 1,900 to 700 K, at no pressure. r²SCAN relaxed the cells to zero pressure, though a cube keeps a shear stress of about 1 GPa, and aged them: it put a vacancy (neutral, and +2) or a proton at each O, or a hydride beside each metal atom, relaxed, undid that and relaxed again, and kept any form that was over 0.04 eV lower with no O–O or metal–metal bond. A wider search can still find lower ones. A sputtered or ALD film isn't made so, and its structure may differ.", "known_errors": "At 34 sites r²SCAN's search was repeated with twice the effort and another seed. Of their 60 forms, 49 kept their energy within 0.05 eV. Seven came out lower, by up to 0.4 eV (about 30% of r²SCAN's gap), and four higher, by up to 0.75. Forms in five compositions were relaxed again in cells eight times as large, in r²SCAN at the lower cutoff and with no new search. Some bare vacancies then gave their electrons to the band, and fell by 0.4 to 1.5 eV (30% of r²SCAN's gap or more), so the small cell can hold forms that a film wouldn't. They were all three neutral ones whose filled level lay within 0.3 eV of the conduction edge, three of 13 from there to 0.7, and seven of nine at +1 within 0.6, but none of 13 deeper forms. With electrons kept at the defect, 39 levels moved by 0.05 eV (root mean square; 4% of that gap), and 81 formation energies by 0.06, but 20 others, in which more than five atoms move over 0.5 Å, by 0.18 (15%). At the same structures, 16 r²SCAN levels differed in VASP by 0.04 eV, and 40 formation energies by 0.07 (root mean squares; 3 and 5% of the gap). From each method's conduction edge, 29 levels lay on average 0.57 eV higher in r²SCAN than in the RPA with G₀W₀'s edge, and 0.40 higher in HSE06 (19 and 14% of G₀W₀'s gap). DD-PBE0's and HISS's differed from the RPA's by 2 and 5% of it (root mean squares), though their gaps are 17% wider. Those tests were made before the hydroxyl was searched at −1. With about twice the starts its energy stayed within 0.05 eV at 17 of 24 sites, fell at six, by up to 0.3 eV (about 25% of r²SCAN's gap), and rose at one, by 0.4. A site then also starts from the whole cell's other minima, which lowered about one in eight, by a median of 0.3 eV and up to 1.2. Others may be missed by as much. In cells eight times as large, 20 forms with two electrons trapped beside one H were relaxed again too. Five of the nine whose filled level lay over r²SCAN's conduction edge or within 0.3 eV of it gave them to the band, but none of 11 deeper ones. With their electrons kept, their levels moved by 0.05 eV (root mean square; 3% of r²SCAN's gap). With the hydroxyl, 13 r²SCAN levels differed in VASP by 0.02 eV (2% of the gap), and 11 lay on average 0.57 eV over the RPA's, HSE06's 0.36 over, DD-PBE0's 0.04 under and HISS's 0.06 over (19, 12, 1 and 2% of G₀W₀'s gap). The correction for images puts its whole charge at the H, which by a model of two point charges lowers its level by about 0.02 eV.", "lab_check": "We found no measured thermodynamic level or formation energy of this defect in an amorphous film, so those and their trends with composition are unchecked. r²SCAN and HSE06 make H a shallow donor in crystalline ZnO, In₂O₃ and β-Ga₂O₃, as H or muonium is observed to be, while DD-PBE0 and HISS put its (+1/−1) level 0.3 eV under β-Ga₂O₃'s conduction edge. In dense amorphous InGaZnO₄ each method makes the lowest H⁺ stabler than the lowest H⁻ up to the conduction edge, in all eight cells, and in HSE06 no neutral atom was stable at any of 58 sites, as measured carriers and muons imply. A hydroxyl beside two trapped electrons, which was searched after that check, is stabler than the cell's lowest H⁺ at the edge in one of them in DD-PBE0 and HISS, and in none in r²SCAN or HSE06. With no bar set, H⁻'s filled level there (at the 50 or so sites where it stood out from the valence band) was on average 27% shallower in HSE06 than a measured state that grows with H but may be OH's, and 3 to 6% deeper in HISS and DD-PBE0. Five of hydrogen's harmonic wavenumbers in crystalline ZnO and In₂O₃ were 5.3% from measured ones in r²SCAN (root mean square, with the stretches' anharmonicity taken out), which just misses our bar of 5%. HSE06's gap of amorphous InGaZnO₄ is 21% under measured ones, and DD-PBE0's and HISS's are 8 to 9% over.", "cell": {"atoms": "In36 Ga18 Zn18 O99", "side_Å": 13.0, "film's_density_g/cm³": 6.1}, "site": "cell 6, site 108, an O that was chosen at random, apart from its cell's others", "cell's_gap_eV": {"r²SCAN": 1.04, "HSE06": 2.12, "DD-PBE0": 2.97, "HISS": 3.05, "HSE06, relaxed": 2.19}, "calculated_static_permittivity_in_the_correction": 13.8, "charges": [{"charge": "+1", "starting_structures": "59, of which 9 went to another place or bonding", "hydrogen_is": "a hydroxyl", "hydrogen": [{"nearest_O_Å": 1.007, "next_O_Å": 1.59, "between_those_O_Å": 2.58, "nearest_O's_metals": "Zn at 2.10 Å (4 O), In at 2.21 Å (5 O), In at 2.28 Å (5 O)", "Bader_charge_e": 0.63}], "from_the_chosen_site_Å": 3.3, "film's_change": {"furthest_move": "O by 0.92 Å", "move_over_0.5_Å": "2 O, 1 Ga and 1 Zn", "bonds_broken": "1 Ga–O and 1 Zn–O", "bonds_made": "1 In–O, 1 Ga–O and 1 Zn–O"}, "atoms_within_3.5_Å_xyz": "H 0.00 0.00 0.00; O -0.23 -0.46 0.86; O 0.35 0.35 -1.52; Ga -1.34 -0.07 -2.09; Zn 1.55 -0.44 1.99; In -1.53 -2.22 0.52; Zn 2.19 -0.65 -1.69; O -1.83 -1.77 -1.56; In -1.22 0.36 2.74; O 1.22 2.84 0.35; In 1.33 2.17 -1.81; O -2.12 1.80 1.54; O -2.50 1.24 -1.59; O 1.73 -2.40 -1.24; O 0.75 0.88 3.19; Zn -0.66 3.26 0.82", "H's_wavenumbers_cm⁻¹": [2879, 1217, 942], "formation_energy_eV": {"r²SCAN": -1.15, "HSE06": -0.9, "DD-PBE0": -0.52, "HISS": -0.38, "HSE06, relaxed": -0.85}, "of_which_the_images'_correction_in_r²SCAN_eV": 0.11}, {"charge": "0", "searched_without": "any start from the hydroxyl beside trapped electrons, which with one electron may be a form too, and the lowest", "starting_structures": "2, of which 2 gave electrons to the conduction band", "no_form": "r²SCAN found none here, and the hybrids weren't tried."}, {"charge": "−1", "searched_as": "H⁻ on metal", "starting_structures": "45, of which 8 went to another place or bonding and 11 gave electrons to the conduction band", "hydrogen_is": "H on metal", "hydrogen": [{"nearest_O_Å": 2.464, "its_metals": "Zn at 1.61 Å (3 O), In at 2.09 Å (5 O)", "Bader_charge_e": -0.44}], "from_the_chosen_site_Å": 2.64, "film's_change": {"furthest_move": "O by 0.99 Å", "move_over_0.5_Å": "2 O", "bonds_broken": "1 Zn–O", "bonds_made": "1 In–O"}, "atoms_within_3.5_Å_xyz": "H 0.00 0.00 0.00; Zn -0.80 1.11 0.84; In 1.33 0.30 -1.58; O 2.18 1.10 0.36; O -1.00 -2.40 0.48; O 0.49 -1.61 -2.05; Ga -1.15 -2.03 -1.35; O -0.07 1.78 -2.12; Zn 1.60 0.75 2.22; O -2.33 -0.05 1.62; O -2.32 1.71 -0.24; O -2.42 -0.70 -1.47; O 0.07 2.01 2.38; O 0.64 -0.90 2.92; In -1.24 -1.68 2.45; Ga -3.36 -0.37 0.09; In -2.14 1.37 -2.27; Zn 1.82 2.98 -0.10", "H's_wavenumbers_cm⁻¹": [1606, 903, 641], "highest_filled_Kohn–Sham_level_with_over_8%_on_H,_where_near_or_over_the_valence_edge_eV": {"r²SCAN": -0.88, "HSE06": -1.81, "DD-PBE0": -2.65, "HISS": -2.63, "HSE06, relaxed": -1.88}, "formation_energy_eV": {"r²SCAN": 1.75, "HSE06": 1.63, "DD-PBE0": 1.25, "HISS": 1.21, "HSE06, relaxed": 1.59}, "of_which_the_images'_correction_in_r²SCAN_eV": 0.1, "a_lower_form_one_hop_away": {"hop": "H moves among the metals", "barrier_in_r²SCAN_eV": 0.46, "formation_energy_eV": {"r²SCAN": 1.17, "HSE06": 1.12, "DD-PBE0": 0.77, "HISS": 0.88, "HSE06, relaxed": 1.07}}, "to_add_for_a_free_energy_eV": {"for its H, against 0.05 bar of H₂": {"100 °C": 0.31}}}, {"charge": "−1", "searched_as": "a hydroxyl beside two trapped electrons", "starting_structures": "95, of which 67 gave electrons to the conduction band, 7 went to another place or bonding and 3 trapped their charge elsewhere in the film", "hydrogen_is": "a hydroxyl", "hydrogen": [{"nearest_O_Å": 0.979, "next_O_Å": 1.69, "between_those_O_Å": 2.65, "nearest_O's_metals": "Zn at 1.91 Å (4 O), Zn at 2.00 Å (3 O)", "Bader_charge_e": 0.6}], "trapped_electrons": {"of_the_highest_filled_level": "In with 3 O has 20% (and gains 0.75 e), Zn with 3 O has 13% (and gains 0.26 e)", "closest_of_those_metals": "In–Zn at 2.66 Å, against 3.38 in the perfect film"}, "from_the_chosen_site_Å": 3.22, "film's_change": {"furthest_move": "O by 3.10 Å", "move_over_0.5_Å": "3 O, 2 Ga, 1 In and 1 Zn", "bonds_broken": "3 In–O, 1 Ga–O and 2 Zn–O", "bonds_made": "2 Ga–O and 2 Zn–O"}, "atoms_within_3.5_Å_xyz": "H 0.00 0.00 0.00; O 0.97 0.05 0.15; O -1.67 -0.16 0.18; Zn 1.98 -0.46 -1.49; O 0.48 0.42 -2.45; Zn 1.74 -0.31 1.86; In -1.24 0.42 2.25; In -1.68 -2.22 0.08; Ga -1.35 0.00 -2.44; O 0.69 1.01 2.85; O -2.16 2.07 1.25; O -1.87 -1.74 -2.06; O 1.20 3.07 -0.03; O 1.81 -2.34 -1.51; Ga -3.11 1.18 -0.15; O -1.29 -1.79 2.51; In 1.37 2.28 -2.04; O -2.44 1.37 -1.94; Zn -0.70 3.36 0.53; O -0.08 -3.46 0.42", "H's_wavenumbers_cm⁻¹": [3353, 1078, 749], "trapped_electrons'_Kohn–Sham_level_eV": {"r²SCAN": -0.65, "HSE06": -1.32, "DD-PBE0": -2.11, "HISS": -1.91, "HSE06, relaxed": -1.33}, "formation_energy_eV": {"r²SCAN": 1.43, "HSE06": 1.24, "DD-PBE0": 0.89, "HISS": 1.04, "HSE06, relaxed": 1.18}, "of_which_the_images'_correction_in_r²SCAN_eV": 0.07, "relaxed_at_+1,_in_r²SCAN_at_the_lower_cutoff": {"over_the_form_given_at_+1_eV": 1.6, "film's_furthest_atom_from_its_first_place_Å": 1.75}}], "level_(+1/−1)_from_the_conduction_edge_eV": {"r²SCAN": 1.29, "HSE06": 1.07, "DD-PBE0": 0.7, "HISS": 0.71, "HSE06, relaxed": 1.02}, "that_level_with_each_form_at_−1_eV": {"searched as H⁻ on metal": {"r²SCAN": 1.45, "HSE06": 1.26, "DD-PBE0": 0.88, "HISS": 0.8, "HSE06, relaxed": 1.22}, "searched as a hydroxyl beside two trapped electrons": {"r²SCAN": 1.29, "HSE06": 1.07, "DD-PBE0": 0.7, "HISS": 0.71, "HSE06, relaxed": 1.02}}, "that_level_with_the_lower_forms_one_hop_away_eV": {"r²SCAN": 1.16, "HSE06": 1.01, "DD-PBE0": 0.64, "HISS": 0.63, "HSE06, relaxed": 0.96}, "stable_charge_at_the_conduction_edge,_before_any_hop": {"r²SCAN": "+1", "HSE06": "+1", "DD-PBE0": "+1", "HISS": "+1", "HSE06, relaxed": "+1"}, "those_methods_agree_on_it": true, "repeats": [{"method": "r²SCAN in VASP 6.6.1, with its usual PAW potentials (In_d, Ga_d, Zn, O and H), at 600 eV and at the same k-point and structures. Where a filled level lies within 0.5 eV of the conduction edge, the lower of a singlet and a triplet is taken. A charged cell's PBEsol start warns of BRMIX, as it begins from neutral atoms. The gases, the alignment, the gap and the edge are VASP's own, the last two from a run at Γ alone.", "cell's_gap_eV": 1.0, "formation_energy_by_charge,_with_the_first_form_at_−1_eV": {"+1": -1.22, "−1": 1.76}, "level_(+1/−1)_with_the_first_form_at_−1,_from_the_conduction_edge_eV": 1.49}], "notes": ["At charge +1, the film doesn't go back once the defect is undone, but in r²SCAN stays 0.22 eV over where it began.", "In the second form at −1, the film doesn't go back once the defect is undone, but in r²SCAN stays 0.74 eV over where it began."], "note_on_the_runs": "A run of rough relaxations has up to four, with the time of all and the steps of the longest.", "run_times": ["rough r²SCAN relaxations of a search, in our DFT code, 32 runs (171 to 172 atoms): 40 to 847 s each on 8 vCPUs (AMD EPYC, Intel Xeon).", "relaxations with a learned potential, and not DFT, 2 runs (172 atoms): 8 s each on one shared H100.", "r²SCAN relaxation and single point, in our DFT code, 6 runs (171 to 172 atoms): 247 to 832 s each on 8 vCPUs (AMD EPYC, Intel Xeon).", "single points in HSE06, DD-PBE0, HISS, with the search for lower states, in our DFT code, 3 runs (171 to 172 atoms): 41 to 57 s each on one H200.", "HSE06 relaxation and single point, in our DFT code, 3 runs (171 to 172 atoms): 22 to 23 s each on one H200.", "r²SCAN force constants by finite differences, in our DFT code, 3 runs (172 atoms): 235 to 659 s each on 8 vCPUs (AMD EPYC, Intel Xeon).", "the molecule H₂ in each method, in our DFT code (2 atoms): 179 s on 8 vCPUs (AMD EPYC).", "rough r²SCAN relaxations of a search, in our DFT code, 26 runs (171 to 172 atoms): 170 to 2,184 s each on 4 vCPUs (AMD EPYC, Intel Xeon).", "single points in HSE06, DD-PBE0, HISS, with the search for lower states, in our DFT code (172 atoms): 44 s on one H100.", "HSE06 relaxation and single point, in our DFT code (172 atoms): 29 s on one H100.", "single points in r²SCAN, HSE06, DD-PBE0, HISS, with the search for lower states, in our DFT code (171 atoms): 135 s on one H200.", "single points in HSE06, with the search for lower states, in our DFT code (171 atoms): 36 s on one H200."]}